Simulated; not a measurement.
{"formula": "La2Mo2C3", "space_group": "C2/m", "property": "relaxed structure and formation energy", "method": {"name": "r²SCAN", "program": "dft", "known_error": "On alloys and other crystals with few anions or none in our tests, it missed measured formation enthalpies by 0.05 eV per atom and volumes by 1.5% on average. Its competing phases and elements may have used any of our builds. Put on one zero, their energies agreed within 0.13 meV per atom in nine of ten, but about one magnetic run in fifty ended in another state."}, "notes": ["A learned potential took the relaxation's first steps, and DFT finished it. No distortion of lower symmetry was looked for, except any that an order of spins or orbitals brings, so the crystal may be unstable against one.", "The hull is built from a list of measured and predicted phases of these elements, in the same method. Most of those were relaxed by a learned potential and then loosely by DFT, which in a few left the potential's cell as it was.", "In our tests the cohesive energies of 22 transition metals missed by 0.4 eV per atom on average, and a compound carries its elements' errors in proportion.", "The states at the Fermi level are averaged over about 0.1 eV.", "A label such as C1 counts that element's sites, in the structure's order.", "The formation energy is relative to double hcp La, bcc Mo and graphite."], "structure": {"cell": {"a": 12.46, "b": 3.478, "c": 6.006, "beta": 117.24}, "sites": [["La", "4i", 0.397, 0, 0.1951], ["Mo", "4i", 0.1625, 0, 0.3183], ["C", "2a", 0, 0, 0], ["C", "4i", 0.2527, 0, 0.7196]], "relaxed_in": "r²SCAN", "before_relaxation": {"source": "a calculated one, made by putting other elements into a structure from the Materials Project or the Crystallography Open Database and relaxing it with the learned potential PET-OMat", "space_group": "C2/m", "cell": {"a": 12.476, "b": 3.473, "c": 6.041, "beta": 117.35}, "sites": [["La", "4i", 0.3957, 0, 0.1903], ["Mo", "4i", 0.1631, 0, 0.3186], ["C", "2a", 0, 0, 0], ["C", "4i", 0.2516, 0, 0.7186]]}}, "values": {"formation_energy_eV_per_atom": -0.266, "energy_above_hull_meV_per_atom": 22, "cohesive_energy_eV_per_atom": 6.26, "band_gap_eV": 0.0, "states_at_fermi_level_per_eV_per_atom": 0.32, "unenhanced_sommerfeld_coefficient_mJ_per_K2_per_mol_of_atoms": 0.76, "density_g_per_cm3": 7.26, "volume_Å3_per_atom": 16.53, "magnetic_order": "none", "dimensions_of_bonding": 3, "is_polar": false, "nearest_neighbours_Å": {"Mo–C": 2.05, "La–C": 2.59}, "neighbours": {"La": "5 C (1 at 2.59, 2 at 2.72 and 2 at 2.76 Å), 7 Mo at 3.32 to 3.75 Å and 5 La (1 at 3.38, 2 at 3.48 and 2 at 3.75 Å)", "Mo": "4 C (1 at 2.05, 2 at 2.10 and 1 at 2.14 Å), 2 Mo at 2.86 Å and 5 La (2 at 3.32, 1 at 3.33 and 2 at 3.50 Å) [2 more Mo at 3.48 Å]", "C1": "2 Mo at 2.05 Å (180° apart) and 4 La at 2.72 Å", "C2": "3 Mo (2 at 2.10 and 1 at 2.14 Å) and 3 La (1 at 2.59 and 2 at 2.76 Å)"}, "lowest_mixture_of_other_formulas": [{"formula": "La2MoC2", "space_group": "P4_2/mnm", "share_of_atoms": 0.563, "formation_energy_eV_per_atom": -0.269, "structure_is_by_analogy": true}, {"formula": "LaMo4C4", "space_group": "I4/m", "share_of_atoms": 0.39, "formation_energy_eV_per_atom": -0.242, "structure_is_from": "our own calculations"}, {"formula": "La4C7", "space_group": "P2_1/c", "share_of_atoms": 0.048, "formation_energy_eV_per_atom": -0.325, "structure_is_by_analogy": true}], "energy_above_that_mixture_meV_per_atom": -4}, "notes_on_the_results": {"notes": ["Through its 5 C, La shares edges with 5 La and 3 Mo, and corners with 2 La (La–C–La 180°) and 7 Mo. Through its 4 C, Mo shares edges with 3 La and 2 Mo, and corners with 7 La and 3 Mo (Mo–C–Mo 112 to 180°).", "The crystal lies 22 meV per atom above another structure of this formula, one built by analogy with a form of Pr₂Mo₂C₃, in space group P2_1/c. That structure has a formation energy of −0.287 eV per atom and 16.4 Å³ per atom, and is listed with 28 atoms in its primitive cell. On its own mesh of k-points, that structure's gap is zero in r²SCAN.", "The relaxed crystal is itself among the listed phases, one built by analogy with a form of Ce₂Mo₂C₃.", "No lower state came from starting with parallel or opposed spins."]}, "run_times": {"relaxation_and_ground_state": ["The learned potential PET-MAD, first guess at the structure, which DFT may not use (7 atoms): 9 s on 4 vCPUs (AMD EPYC).", "r²SCAN single point, 8 runs (7 atoms): from 11 s (288 k-points, light settings) to 27 s (288 k-points, spin-polarised, light settings) on 4 vCPUs (AMD EPYC), summing to 2.3 min.", "r²SCAN single point, 4 runs (14 atoms, spin-polarised, light settings): from 10 s to 12 s (both of those: 180 k-points) on 16 vCPUs (AMD EPYC), summing to 44 s.", "r²SCAN relaxation (7 atoms, 384 k-points, 7 steps): 12 s on 16 vCPUs (AMD EPYC).", "r²SCAN single point with band energies (7 atoms, 384 k-points, bands at 541 k-points): 12 s on 16 vCPUs (AMD EPYC).", "Together these used 28 vCPU-minutes."]}}